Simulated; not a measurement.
{"formula": "Ca6Ge2O", "space_group": "Fm-3m", "property": "dielectric response", "method": {"name": "r²SCAN perturbation theory, at 0 K", "program": "dft", "known_error": "In our tests against measurements, in r²SCAN, electronic permittivities of main-group and closed-shell compounds were typically 4% too high (65 crystals)."}, "notes": ["In our tests on crystals that have gaps under 1.5 eV and no Pb or Bi, the electronic permittivity was up to 40% off.", "The indices and the reflectance, at normal incidence, hold well below the gap and above the vibrations, and the polarisability is by Clausius and Mossotti's relation.", "Tensors have x along a and y in the plane of a and b, and a Born tensor is that of the atom at its site's listed position, with a row for each direction of the field.", "The listed frequencies are harmonic, at Γ and transverse, with each degenerate set given once, and a negative one is imaginary. Stability away from Γ wasn't calculated."], "caution": "Some of these results are doubtful; see the notes after them.", "structure": {"cell": {"a": 9.562}, "sites": [["Ca", "24e", 0.2461, 0, 0], ["Ge", "8c", 0.25, 0.25, 0.25], ["O", "4a", 0, 0, 0]], "relaxed_in": "r²SCAN", "starting_structure": "a calculated one from the Materials Project"}, "values": {"static_permittivity": null, "electronic_permittivity": 15.2, "ionic_permittivity": null, "refractive_index": 3.9, "principal_refractive_indices": [3.899, 3.899, 3.899], "birefringence": 0.0, "reflectance_below_the_gap": 0.35, "electronic_polarisability_Å3_per_formula_unit": 43.1, "static_permittivity_tensor": null, "electronic_permittivity_tensor": [[15.2, 0, 0], [0, 15.2, 0], [0, 0, 15.2]], "born_charges_e": [{"site": "Ca", "mean": 1.97, "tensor": [[0.97, 0, 0], [0, 2.47, 0], [0, 0, 2.47]]}, {"site": "Ge", "mean": -3.99}, {"site": "O", "mean": -3.87}], "infrared_active_frequencies_cm-1": [100, 255, 359], "permittivity_that_each_adds": null, "other_optical_frequencies_cm-1": [-71, 105, 115, 180, 204, 332], "highest_polar_longitudinal_frequency_cm-1": 382}, "ground_state": {"method": "r²SCAN", "program": "dft", "energy_above_hull_meV_per_atom": 90, "magnetic_order": "none"}, "notes_on_the_results": {"notes": ["The least direct gap is only 0.59 eV in r²SCAN, whose gaps are usually too narrow, so the electronic permittivity and the figures that grow with it may be too large. In our tests r²SCAN's ε∞ was 7% above measurement in GaAs, but 29% in Cu₂O, whose band edge has d states.", "The static permittivity is too unsure to count as a result. A vibration at Γ is imaginary, at 71i cm⁻¹, so in r²SCAN the crystal would distort, unless zero-point motion or heat holds it. The ions' response holds only at a minimum. Moving the atoms along the vibration at 71i cm⁻¹ would lower the space group to I4/m, R-3 or C2/m, or further, depending on how its components are combined. As calculated, the static permittivity would be 37.4.", "The lowest optical vibration's kinetic energy is 100% Ca, and the highest one's 90% O and 10% Ca.", "The structure's symmetry forbids piezoelectricity.", "The remaining notes are on the crystal's structure and ground state.", "Another structure of this formula, one from Alexandria in space group P2_1/c, lies 25 meV per atom below the crystal.", "At its size, the gap in r²SCAN is typically 20 to 40% too narrow, by our tests, and can be under half the real one."]}, "run_times": {"this_property": ["r²SCAN DFPT Γ-point phonons, permittivity and Born charges with their ground state (9 atoms, 6×6×6 k-mesh, 10×10×10 k-mesh for the density and further k-points of its own for the field's response): 91 s on 16 vCPUs (Intel Xeon)."]}}